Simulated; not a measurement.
{"formula": "NiSn(SO4)2", "space_group": "C2/m", "property": "surface energy and band edges", "of": {"face": "(1 0 0)", "termination": "half a plane of O, with O at 0.42 Å beneath it as cut"}, "method": {"name": "r²SCAN+U (U = 2.4 eV on Ni) on a slab, with HSE06 for the band edges that are marked so", "program": "dft", "known_error": "Magnets with a gap are untested, and on ten faces of other crystals ionisation energies were on average 0.8 eV too low in r²SCAN and 0.4 eV off in HSE06, and up to 1.7 and 1.1 too low. No slab in those tests had a U."}, "notes": ["The slab was started in the crystal's magnetic order, and no other was tried at the face.", "The band edges are the crystal's own, and leave out the face's states in the gap.", "The moments are sizes, for each element's outermost atoms, however deep those lie. Each is within a sphere whose radius is about 0.4 of its atom's shortest bond, so a change in that bond at the face changes the value by that alone.", "The cut leaves half of one plane on each side, and a face that ends in a whole plane can have very different values.", "The cut breaks 5.2 Ni–O (2.01 Å) and 5.2 Sn–O (2.56 Å) bonds per nm², for the two new faces together.", "With a U, the d or f electrons at a face may have several states, and no other was sought.", "The slab is bare and stoichiometric. A learned potential (PET-OMat) chose its cut and starting positions, from which r²SCAN+U relaxed it, with its middle held. A reconstruction may have been missed.", "The values leave out spin–orbit coupling.", "The remaining notes are on the crystal's structure and ground state.", "In our tests on oxides of divalent Mn or Ni, the gap in r²SCAN with a U was mostly too narrow, by up to 1.8 eV.", "r²SCAN+U can choose the wrong magnetic order, or give one to a crystal that really has none."], "caution": "Some of these results are doubtful; see the notes after them.", "values": {"surface_energy_J_per_m2": 0.38, "ionisation_energy_eV": 8.01, "electron_affinity_eV": 4.08, "ionisation_energy_hse06_eV": 8.59, "electron_affinity_hse06_eV": 3.58, "gap_at_face_eV": 3.29, "empty_surface_states_below_conduction_bottom_eV": 0.64, "tensile_surface_stress_averaged_over_directions_N_per_m": 0.1, "outer_atoms_move_out_from_slab_middle_A": {"O": 0.05}, "moment_within_spheres_of_topmost_atoms_μB": {"Ni": 1.7}, "their_moment_within_spheres_in_the_crystal_μB": {"Ni": 1.74}}, "structure": {"cell": {"a": 8.059, "b": 5.218, "c": 7.318, "beta": 93.63}, "sites": [["Ni", "2a", 0, 0, 0], ["Sn", "2c", 0, 0, 0.5], ["S", "4i", 0.3684, 0, 0.2169], ["O", "4i", 0.246, 0, 0.0626], ["O", "4i", 0.2982, 0, 0.3986], ["O", "8j", 0.0235, 0.2671, 0.7923]], "relaxed_in": "r²SCAN+U (U = 2.4 eV on Ni)", "starting_structure": "a calculated one from the Alexandria database", "slab": {"atoms": 120, "thickness_A": 20.1, "surface_cell": {"a": 7.32, "b": 10.44, "gamma": 90.0}}}, "ground_state": {"method": "r²SCAN+U", "program": "dft", "energy_above_hull_meV_per_atom": 47, "magnetic_order": "antiferromagnetic"}, "notes_on_the_results": {"notes": ["The surface stress isn't converged with thickness: a thinner slab gives 0.3 N/m.", "Another cut of this face, which the learned potential puts about as low or lower, wasn't calculated to the end or failed a check."]}, "run_times": {"this_property": ["The learned potential PET-OMat, first guess at the structure, which DFT may not use (24 atoms): 12 s on 4 vCPUs (AMD EPYC).", "The learned potential PET-OMat, screening and relaxations of candidate slabs, 4 runs: from 1.7 min (at most 96 atoms, 1 face) to 14 min (at most 96 atoms, 12 faces) on 16 vCPUs, summing to 28 min.", "r²SCAN+U relaxation in a fixed cell, 7 runs (spin-polarised, cell with vacuum): from 81 s (48 atoms, 8 k-points, 6 steps) to 13 min (120 atoms, 6 k-points, 11 steps) on 16 vCPUs (Intel Xeon), summing to 27 min.", "r²SCAN+U single point, 12 runs (spin-polarised): from 11 s (24 atoms, 45 k-points) to 4.0 min (120 atoms, 6 k-points, cell with vacuum) on 16 vCPUs, summing to 16 min.", "r²SCAN+U single point with band energies, 4 runs (spin-polarised): from 13 s (24 atoms, 30 k-points, bands at 1 k-point) to 7.2 min (120 atoms, 6 k-points, bands at 17 k-points, cell with vacuum) on 16 vCPUs (Intel Xeon), summing to 18 min.", "r²SCAN+U single point with band energies (24 atoms, 18 k-points, bands at 1 k-point, spin-polarised): 17 s on 4 vCPUs (Intel Xeon).", "HSE06 single point with band energies (24 atoms, 18 k-points, bands at 6 k-points, spin-polarised): 36 s on 16 vCPUs (Intel Xeon).", "HSE06 single point, 2 runs (spin-polarised, cell with vacuum): 2.9 min (48 atoms, 6 k-points) and 6.7 min (72 atoms, 4 k-points) on 16 vCPUs (Intel Xeon).", "Together these used 27 vCPU-hours.", "These runs were for 4 cuts of its faces together."]}}